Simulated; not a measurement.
{"formula": "C32H20Co2N2O8", "space_group": "C2/m", "property": "spin–orbit splittings at the band edges", "method": {"name": "r²SCAN with spin–orbit coupling", "program": "dft", "known_error": "In our tests on 11 semiconductors with no atom heavier than tellurium, r²SCAN's split-off energies were typically 5% under the measured ones (in Carrier and Wei, arXiv:cond-mat/0403409), while its gaps are usually too narrow, and its spin splittings have had only one test against measurement (Sakano et al., arXiv:1205.3005)."}, "notes": ["The bands, and so the gap, were made self-consistent with spin–orbit coupling, with no atom moved.", "The crystal has an inversion, which with time reversal keeps every level twofold, so no band's spins are split.", "Coordinates of k are in the reciprocal axes of the conventional cell.", "The remaining notes are on the crystal's structure and ground state.", "The gap in r²SCAN+rVV10 is typically 20 to 30% too narrow, by our tests."], "values": {"r²SCAN_gap_without_the_coupling_eV": 1.58, "r²SCAN_gap_with_the_coupling_eV": 1.54, "valence_top_at": "near k = (0.5, 0.25, −0.5)", "conduction_bottom_at": "Γ", "valence_spin_splitting_meV": 0, "valence_spin_splitting_coefficient_α_eV_Å": 0, "conduction_spin_splitting_meV": 0, "conduction_spin_splitting_coefficient_α_eV_Å": 0}, "structure": {"cell": {"a": 7.279, "b": 20.285, "c": 9.33, "beta": 112.45}, "sites": [["N", "4i", 0.1409, 0, 0.1533], ["H", "4i", 0.0996, 0, 0.7807], ["H", "4i", 0.3517, 0, 0.0555], ["H", "8j", 0.0429, 0.231, 0.1172], ["H", "8j", 0.0625, 0.3943, 0.1081], ["H", "8j", 0.1859, 0.2223, 0.3989], ["H", "8j", 0.2284, 0.3297, 0.9641], ["Co", "4i", 0.3684, 0, 0.3831], ["C", "4i", 0.0546, 0, 0.8789], ["C", "4i", 0.1936, 0, 0.0305], ["C", "8j", 0.0333, 0.2016, 0.8257], ["C", "8j", 0.0448, 0.1606, 0.5855], ["C", "8j", 0.0472, 0.1974, 0.3345], ["C", "8j", 0.1727, 0.4163, 0.4019], ["C", "8j", 0.1981, 0.3675, 0.1688], ["C", "8j", 0.2089, 0.1685, 0.9102], ["C", "8j", 0.223, 0.128, 0.6698], ["O", "8j", 0.0007, 0.4347, 0.6863], ["O", "8j", 0.2397, 0.0649, 0.4592]], "relaxed_in": "r²SCAN+rVV10", "starting_structure": "a measured one from the Crystallography Open Database"}, "ground_state": {"method": "r²SCAN+rVV10", "program": "dft", "energy_above_hull_meV_per_atom": 205, "magnetic_order": "none"}, "notes_on_the_results": {"notes": ["Without the coupling, neither edge is a threefold level that lies clear of the other bands, so no split-off energy is given.", "The remaining notes are on the crystal's structure and ground state.", "Its volume ends 7% smaller than in the measured structure from which it began. The calculation leaves out thermal and zero-point expansion.", "The crystal's relaxation began in space group P-1 with 64 atoms in the primitive cell, and ended within 0.03 Å of the higher symmetry of space group C2/m."]}, "run_times": {"this_property": ["r²SCAN single point, 2 runs (64 atoms): 9 s (18 k-points) and 26 s (75 k-points) on 16 vCPUs (AMD EPYC).", "r²SCAN single point with band energies, 2 runs (64 atoms, 18 k-points): 19 s (bands at 44 k-points) and 33 s (bands at 76 k-points) on 16 vCPUs (AMD EPYC).", "r²SCAN+SOC single point with band energies (64 atoms, 18 k-points, with a search for the band edges over many further k-points): 38 s on 16 vCPUs (AMD EPYC).", "Together these used 33 vCPU-minutes."]}}